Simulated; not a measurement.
{"formula": "Ca2AlTaO6", "space_group": "P2_1/c", "property": "cell", "units": {"volume": "Å³ per atom", "a": "Å", "b": "Å", "c": "Å", "β": "degrees"}, "notes": ["A calculated cell leaves out zero-point and thermal expansion, unless its method names them.", "The starting structure is a calculated one from the Open Quantum Materials Database, with 20 atoms in the primitive cell.", "A method without structure_from relaxed the crystal itself. Its time sums all of its runs on this crystal, with any search of magnetic orders. A method with structure_from starts from that ground state, whose runs its time leaves out, and so does one with relaxed_again_from, which then relaxes the crystal by its own method. Runs on elements and free atoms, which many crystals share, are mostly left out too. Machines differ, so like runs' times can differ severalfold. K-points are counted before symmetry."], "calculated": {"the local density approximation": [{"method": "LDA", "program": "dft", "values": {"volume": 10.67, "a": 5.287, "b": 5.371, "c": 9.174, "β": 125}, "vCPU_hours": 0.11, "longest_run": "LDA single point (20 atoms, 200 k-points): 25 s on 4 vCPUs (Intel Xeon)"}], "GGAs": [{"method": "BLYP", "program": "dft", "values": {"volume": 11.61, "a": 5.44, "b": 5.521, "c": 9.442, "β": 125.04}, "vCPU_hours": 0.12, "longest_run": "BLYP single point (20 atoms, 180 k-points): 25 s on 4 vCPUs (Intel Xeon)"}, {"method": "PBE", "program": "dft", "values": {"volume": 11.35, "a": 5.402, "b": 5.475, "c": 9.375, "β": 125.06}, "vCPU_hours": 0.11, "longest_run": "PBE single point (20 atoms, 200 k-points): 26 s on 4 vCPUs (Intel Xeon)"}, {"method": "PBEsol", "program": "dft", "values": {"volume": 11.0, "a": 5.344, "b": 5.421, "c": 9.274, "β": 125.04}, "vCPU_hours": 0.11, "longest_run": "PBEsol single point (20 atoms, 200 k-points): 24 s on 4 vCPUs (Intel Xeon)"}, {"method": "revPBE", "program": "dft", "values": {"volume": 11.58, "a": 5.439, "b": 5.509, "c": 9.439, "β": 125.07}, "vCPU_hours": 0.12, "longest_run": "revPBE single point (20 atoms, 200 k-points): 28 s on 4 vCPUs (Intel Xeon)"}, {"method": "RPBE", "program": "dft", "values": {"volume": 11.65, "a": 5.452, "b": 5.521, "c": 9.462, "β": 125.07}, "vCPU_hours": 0.13, "longest_run": "RPBE single point (20 atoms, 168 k-points): 26 s on 4 vCPUs (Intel Xeon)"}], "GGAs with dispersion forces": [{"method": "PBE+D3", "program": "dft", "values": {"volume": 11.12, "a": 5.364, "b": 5.438, "c": 9.31, "β": 125.04}, "vCPU_hours": 0.13, "longest_run": "PBE+D3 single point (20 atoms, 200 k-points): 25 s on 4 vCPUs (Intel Xeon)"}, {"method": "revPBE+D3", "program": "dft", "values": {"volume": 11.12, "a": 5.366, "b": 5.436, "c": 9.313, "β": 125.05}, "vCPU_hours": 0.12, "longest_run": "revPBE+D3 single point (20 atoms, 200 k-points): 26 s on 4 vCPUs (Intel Xeon)"}], "meta-GGAs": [{"method": "r²SCAN", "program": "dft", "values": {"volume": 11.06, "a": 5.361, "b": 5.423, "c": 9.299, "β": 125.07}, "vCPU_hours": 0.12, "longest_run": "r²SCAN single point (20 atoms, 200 k-points): 43 s on 4 vCPUs (Intel Xeon Platinum 8488C)"}, {"method": "r²SCAN+D3", "program": "dft", "values": {"volume": 10.96, "a": 5.345, "b": 5.406, "c": 9.269, "β": 125.07}, "vCPU_hours": 0.13, "longest_run": "r²SCAN+D3 single point (20 atoms, 36 k-points, spin-polarised): 19 s on 4 vCPUs (Intel Xeon)"}, {"method": "r²SCAN+D4", "program": "dft", "values": {"volume": 11.0, "a": 5.35, "b": 5.413, "c": 9.28, "β": 125.07}, "vCPU_hours": 0.15, "longest_run": "r²SCAN+D4 single point (20 atoms, 36 k-points, spin-polarised): 18 s on 4 vCPUs (Intel Xeon)"}, {"method": "r²SCAN+rVV10", "program": "dft", "values": {"volume": 10.98, "a": 5.349, "b": 5.409, "c": 9.276, "β": 125.07}, "vCPU_hours": 0.16, "longest_run": "r²SCAN+rVV10 single point (20 atoms, 36 k-points, spin-polarised): 21 s on 4 vCPUs (Intel Xeon)"}], "hybrid functionals": [{"method": "B3LYP", "program": "dft", "values": {"volume": 11.29, "a": 5.394, "b": 5.465, "c": 9.357, "β": 125.06}, "vCPU_hours": 0.45, "longest_run": "r²SCAN single point (20 atoms, 200 k-points): 43 s on 4 vCPUs (Intel Xeon Platinum 8488C)"}, {"method": "HSE06", "program": "dft", "values": {"volume": 11.06, "a": 5.36, "b": 5.423, "c": 9.297, "β": 125.08}, "vCPU_hours": 0.44, "longest_run": "r²SCAN single point (20 atoms, 200 k-points): 43 s on 4 vCPUs (Intel Xeon Platinum 8488C)"}, {"method": "HSE06+D3", "program": "dft", "values": {"volume": 10.78, "a": 5.314, "b": 5.379, "c": 9.217, "β": 125.06}, "vCPU_hours": 0.37, "longest_run": "r²SCAN+rVV10 single point (20 atoms, 36 k-points, spin-polarised): 21 s on 4 vCPUs (Intel Xeon)"}, {"method": "HSEsol", "program": "dft", "values": {"volume": 10.82, "a": 5.32, "b": 5.386, "c": 9.227, "β": 125.06}, "vCPU_hours": 0.66, "longest_run": "HSEsol relaxation (20 atoms, 18 k-points, 5 steps): 74 s on 16 vCPUs (AMD EPYC)"}, {"method": "PBE0", "program": "dft", "values": {"volume": 11.06, "a": 5.36, "b": 5.423, "c": 9.297, "β": 125.08}, "vCPU_hours": 0.52, "longest_run": "PBE0 relaxation (20 atoms, 18 k-points, 4 steps): 61 s on 16 vCPUs (Intel Xeon)"}, {"method": "r²SCAN0", "program": "dft", "values": {"volume": 10.91, "a": 5.339, "b": 5.394, "c": 9.257, "β": 125.09}, "vCPU_hours": 0.37, "longest_run": "r²SCAN single point (20 atoms, 200 k-points): 43 s on 4 vCPUs (Intel Xeon Platinum 8488C)"}, {"method": "r²SCANh", "program": "dft", "values": {"volume": 11.0, "a": 5.352, "b": 5.411, "c": 9.281, "β": 125.08}, "vCPU_hours": 0.34, "longest_run": "r²SCAN single point (20 atoms, 200 k-points): 43 s on 4 vCPUs (Intel Xeon Platinum 8488C)"}]}}